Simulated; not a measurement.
{"formula": "Ni3Sn4", "space_group": "C2/m", "property": "dilute substitutional solute", "of": {"solute": "Sc"}, "method": {"name": "r²SCAN supercell, relaxed in a fixed cell and corrected for its strain", "program": "dft", "known_error": "In pure non-magnetic metals, plain r²SCAN missed 22 measured heats of solution by 0.13 eV on average and up to 0.5, 32 changes of volume by 0.6 Å³ and up to 3.8, with transition metals' the worst, and 18 bindings with a vacancy by 0.07 eV and up to 0.2, and all three heats at saturation were 0.3 to 0.7 eV too high; no compound was checked."}, "notes": ["One atom of Sc took the place of one of Sn or Ni in a supercell of 56 atoms that repeats every 9.6 Å, and the atoms were relaxed in the fixed cell. Each of four unlike sites was calculated.", "No site between the atoms was calculated. Each relaxation kept its starting symmetry, so a lower form with less would have been missed. Zero-point motion and the entropy of vibrations are left out.", "An element's sites are numbered in the order in which the structure lists them.", "The values leave out spin–orbit coupling.", "The remaining notes are on the crystal's structure and ground state.", "r²SCAN puts grey tin, the reference for Sn, about 0.1 eV per atom too far below white tin, the metal (against the real difference in Mehl et al., arXiv:2010.07168). So a metal's formation energy can be about 0.1 eV too high for each Sn atom, as our fit to measured intermetallics also finds, with a wide scatter. That changes its energy above the hull only where elemental Sn is a competing phase."], "structure": {"cell": {"a": 12.181, "b": 4.06, "c": 5.2, "beta": 105.09}, "sites": [["Ni", "2a", 0, 0, 0], ["Ni", "4i", 0.2154, 0, 0.3362], ["Sn", "4i", 0.1722, 0, 0.8126], ["Sn", "4i", 0.4274, 0, 0.6864]], "relaxed_in": "r²SCAN", "starting_structure": "a measured one from the Crystallography Open Database"}, "values": {"replaces": "Sn", "site": ["Sn", "4i", 0.1722, 0, 0.8126], "heat_of_solution_from_its_element_eV": -1.08, "chemical_potential_of_the_replaced_atom_for_that_heat_from_its_element_eV": 0.0, "heat_of_solution_at_saturation_eV": 0.48, "change_of_volume_Å3_per_solute_atom": -0.4}, "ground_state": {"method": "r²SCAN", "program": "dft", "energy_above_hull_meV_per_atom": 7, "magnetic_order": "none"}, "notes_on_the_results": {"notes": ["Its heat of solution on Sn1 is −1.08 eV, counted from hcp Sc (space group P6_3/mmc, ferromagnetic in r²SCAN, unlike the real metal; the moments lower it by about 40 meV per atom), so dissolving it gives off heat. That is for the growth of the host that favours the solute most, with a chemical potential, counted from the element at 0 K, of 0.00 eV for Sn, in equilibrium with solid NiSn. It would be −0.90 eV on Sn2, −0.07 eV on Ni2 and 0.45 eV on Ni1, in the growth that favours each. At saturation the heat on Sn1 is 0.48 eV, with chemical potentials, counted from the elements at 0 K, of −1.56 eV for Sc and 0.00 eV for Sn, in equilibrium with solid NiSn and solid Sc₃Ni₄Sn₃ from our own calculations. That heat depends on how stable solid Sc₃Ni₄Sn₃ really is, for which only a predicted structure was used. The higher that is, the less dissolves.", "Relaxing moves the nearest atoms: 5 Ni by between 0.02 Å inwards and 0.11 Å outwards. By the cell's stress and the host's bulk modulus, each atom of Sc would shrink the crystal by 0.4 Å³, or 2% of a mean atom's volume. The Sc has next to no moment."]}, "run_times": {"this_property": ["Choice of a supercell: 3 s on 16 vCPUs (AMD EPYC).", "r²SCAN single point, 11 runs: from 24 s (7 atoms, 1,440 k-points) to 6.5 min (56 atoms, 180 k-points) on 16 vCPUs (AMD EPYC), summing to 25 min.", "r²SCAN relaxation in a fixed cell, 8 runs (56 atoms, 18 k-points): from 40 s to 75 s (both of those: 4 steps) on 16 vCPUs (AMD EPYC), summing to 7.5 min.", "Together these used 8.7 vCPU-hours.", "Its runs, timed or not, include those on the perfect crystal, but not any shared ones behind its elements' energies and its competing phases."]}}